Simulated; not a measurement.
{"formula": "CsKTl2Cl4", "space_group": "P2/m", "property": "Bader charges", "method": {"name": "r²SCAN+rVV10, with Bader's analysis of the density", "program": "our DFT code", "known_error": "In our tests on over 100 crystals, our DFT code's and VASP's mean charges of an element differed by 0.01 e in the median, and by about 0.3 e at most, in perchlorates, where our DFT code's match a calculation with all the electrons."}, "notes": ["A Bader charge is not an oxidation state: in a salt it's usually smaller, and in an alloy it also counts how the atoms share the space.", "Our own script averages the atoms' charges, and gives any maximum of the density on a bond between two like atoms of a non-metal or metalloid to those atoms.", "The values leave out spin–orbit coupling.", "The remaining notes are on the crystal's structure and ground state.", "Without spin–orbit coupling, the gap in r²SCAN+rVV10 of a halide of Tl or Pb is typically about 10% too narrow.", "With spin–orbit coupling a gap in r²SCAN+rVV10 is usually too narrow, so it needn't be nearer the real one than the gap without."], "values": {"mean_charges_e": {"Cs": 0.84, "K": 0.86, "Tl": 0.73, "Cl": -0.79}, "mean_basin_volumes_Å3": {"Cs": 37.2, "K": 22.7, "Tl": 33.3, "Cl": 36.3}}, "structure": {"cell": {"a": 7.915, "b": 4.579, "c": 7.992, "beta": 109.39}, "sites": [["Cs", "1a", 0, 0, 0], ["K", "1f", 0, 0.5, 0.5], ["Tl", "1e", 0.5, 0.5, 0], ["Tl", "1g", 0.5, 0, 0.5], ["Cl", "2m", 0.2512, 0, 0.7379], ["Cl", "2n", 0.261, 0.5, 0.2676]], "relaxed_in": "r²SCAN+rVV10", "starting_structure": "a calculated one from the Alexandria database"}, "ground_state": {"method": "r²SCAN+rVV10", "program": "our DFT code", "energy_above_hull_meV_per_atom": 49, "magnetic_order": "none"}, "run_times": {"this_property": ["Our DFT code, r²SCAN+rVV10 single point with Bader charges (8 atoms, 128 k-points): 38 s on 4 vCPUs (Intel Xeon)."]}}